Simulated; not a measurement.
{"formula": "BaGeO3", "space_group": "C2/c", "property": "point defect", "of": {"defect": "Co on Ge's site", "site": ["Ge", "8f", 0.1243, 0.4577, 0.2468]}, "method": {"name": "r²SCAN supercell at one k-point, searched from several starting structures in PBEsol, relaxed in VASP, given its energies by single points in our DFT code, corrected for its size, and set against HSE06's band edges", "program": "VASP 6.6.1 for the supercells' structures, with our DFT code for their energies, our DFT code for the band edges and the permittivity, and pydefect 0.10.1 for the correction", "known_error": "Twenty-nine levels of Ti to Cu, nearly all in tetrahedral semiconductors, were 0.2 eV from measured ones on average, but both in gaps of over 3.5 eV were 0.8 too high; formation energies were 0.5 eV off for Schottky and Frenkel pairs, nearly all in halides, and a like calculation of neutral oxygen vacancies was 0.8 eV off. All those tests but the oxygen vacancies' had VASP's energies for the supercells, and not our DFT code's. The cells weren't relaxed again in our DFT code, which would usually change the energies only slightly. A capture's relaxation and emission peak are more sensitive to that."}, "notes": ["The remaining notes are on the crystal's structure and ground state.", "The gap in r²SCAN is typically 20 to 30% too narrow, by our tests."], "caution": "Some of these results are doubtful; see the notes after them.", "structure": {"cell": {"a": 13.221, "b": 7.651, "c": 11.681, "beta": 111.69}, "sites": [["Ba", "4c", 0.25, 0.25, 0], ["Ba", "8f", 0.0869, 0.2404, 0.4993], ["Ge", "4e", 0, 0.8319, 0.25], ["Ge", "8f", 0.1243, 0.4577, 0.2468], ["O", "4e", 0, 0.3635, 0.25], ["O", "8f", 0.0479, 0.069, 0.8919], ["O", "8f", 0.1093, 0.3078, 0.7484], ["O", "8f", 0.1253, 0.409, 0.1037], ["O", "8f", 0.2212, 0.4085, 0.3885]], "relaxed_in": "r²SCAN", "starting_structure": "a calculated one from the Alexandria database"}, "values": {"host_band_gap_eV": 5.42, "stable_charges": [2, 1, 0, -1, -2], "transition_levels": [{"charges": "+2/+1", "above_valence_band_eV": 0.37, "below_conduction_band_eV": 5.04}, {"charges": "+1/0", "above_valence_band_eV": 1.26, "below_conduction_band_eV": 4.15}, {"charges": "0/-1", "above_valence_band_eV": 2.73, "below_conduction_band_eV": 2.69}, {"charges": "-1/-2", "above_valence_band_eV": 4.87, "below_conduction_band_eV": 0.55}], "formation_energy_with_fermi_level_at_valence_band_top_eV": {"+2": -0.67, "+1": -0.29, "0": 0.97, "-1": 3.69, "-2": 8.56}, "formation_energy_with_fermi_level_in_mid_gap_eV": 0.97, "growth_for_these_energies": {"favours_the_defect": "most", "chemical_potentials_from_elements_at_0_K_eV": {"Co": -1.75, "Ge": -3.79}, "in_equilibrium_with": ["O₂ gas at 1000 K and 1 bar", "solid Ba₂GeO₄ from the Materials Project", "solid BaCo₃O₆ (structure by analogy)"]}, "unpaired_electrons": {"+2": 1, "+1": null, "0": null, "-1": 4, "-2": 3}, "capture_of_a_carrier": {"charge_before": -1, "captures": "hole", "zero_phonon_line_eV": 2.73, "relaxation_energy_eV": 0.96, "mean_phonon_energy_meV": 58, "huang_rhys_factor": 16.4, "classical_barrier_to_nonradiative_capture_eV": 0.81, "emission_peak_if_radiative_eV": 1.77, "emission_width_at_300_K_eV": 0.62}}, "ground_state": {"method": "r²SCAN", "program": "our DFT code", "energy_above_hull_meV_per_atom": 0, "magnetic_order": "none"}, "notes_on_the_results": {"notes": ["Charges from +3 to −3 were calculated, in a supercell of 90 atoms whose images lie 11.7 Å apart. There, at one mean-value k-point, away from Γ, VASP relaxed 37 defect structures with PBEsol, and then, with r²SCAN, the best at each charge that the defect held. A relaxation stops, often at its first step in the second functional, once it is predicted to gain under 4 meV more in the first or 8 meV in the second, and that gain is counted. One that runs out of steps may have up to 50 meV left. The size correction (after Kumagai and Oba) uses a static permittivity of 7.2 to 8.8 by axis. Of two sites it is on the one that is lowest at a charge of −1, by 0.01 eV in PBEsol. Its other charges were started only there, and on another site its levels may differ.", "Aligned by the mean electrostatic potential, HSE06's valence-band top lies 0.79 eV below r²SCAN's, and its conduction-band bottom 0.38 eV above r²SCAN's, whose gap is 4.25 eV with the supercell's settings. Unless it is said below, a deep level stays put while those edges move, so its depth changes by that edge's shift.", "The formation energies and levels are from single points in our DFT code with r²SCAN, at the same k-point, on the structures that VASP relaxed: the perfect cell's and the defect's at charges of +3, +2, +1, 0, −1, −2 and −3. The elements' energies are our DFT code's too, as the chemical potentials are. The structures, the spins, the orbitals that decide which states count and the relaxation that follows a capture are VASP's. So are r²SCAN's own gap and band edges above, and the energy by which the perfect crystal traps a carrier, which therefore compares only roughly with the energies here.", "At a charge of −1, with four unpaired electrons and 76% of the atoms' spin on one Co, it has 4 O at 1.77 to 1.96 Å, where Ge had 4 O at 1.72 to 1.81 Å. At a charge of −2, with three unpaired electrons and 89% of the atoms' spin on one Co, it has 4 O at 1.88 to 2.03 Å, where Ge had 4 O at 1.72 to 1.81 Å. At a charge of 0, with five unpaired electrons and 66% of the atoms' spin on one Co, it has 4 O at 1.74 to 1.84 Å, where Ge had 4 O at 1.72 to 1.81 Å. At a charge of +1, with four unpaired electrons and 64% of the atoms' spin on one Co, it has 4 O at 1.68 to 1.79 Å, where Ge had 4 O at 1.72 to 1.81 Å. At a charge of +2, with one unpaired electron and 31% of the atoms' spin on one Co, it has 4 O at 1.63 to 1.72 Å, where Ge had 4 O at 1.72 to 1.81 Å.", "At a charge of −1 the defect can capture a hole from the valence-band top, which frees 2.73 eV. The atoms then move, by 2.7 amu^½ Å in mass-weighted distance, and give 0.96 eV to phonons, so the emission peaks at 1.77 eV. Of that relaxation, 0.37 eV is the correction for the cell's size, mostly for the ions' polarisation beyond it. The motion and its forces are only those within the cell. By the forces that set off that motion, the phonons' mean energy is 58 meV, and so the Huang–Rhys factor is 16. That makes the band 0.56 eV wide at half its height in the cold, and 0.62 eV at 300 K. The two states' parabolas cross 0.81 eV up, which is the classical barrier to capture without light. Any error in HSE06's gap passes into these energies. Stiff modes rule the phonons' mean energy, so the Huang–Rhys factor is a lower bound. This isn't the light of a transition within Co's own d or f shells, which wasn't calculated. The hole is taken from its band's edge, though by this method it first traps itself in this crystal, by 0.85 eV, which would lower the zero-phonon line by as much. In our tests in GaN, this method's emission peaks were 0.15 to 0.9 eV too low.", "Where Co has a partly filled d or f shell, its levels are less sure, since r²SCAN misplaces such a shell. The spin isn't settled, since with no unpaired electrons the charge of +1 lies only about 0.14 eV higher than with four; and with three unpaired electrons the charge of 0 lies only about 0.08 eV higher than with five.", "With the Fermi level at the valence-band top, the formation energy is 0.38 eV at a charge of +3 and 16.82 eV at −3. By these runs those charges are never stable, and in a larger cell the defect may not keep them.", "O₂ is taken as no richer than at 1000 K and 1 bar, and all else is at 0 K. With the Fermi level less than 0.33 eV above the valence-band top, or less than 1.72 eV below the conduction-band bottom, its energy is below zero, so it would form until it had pushed the Fermi level back.", "The level (+2/+1) lies inside r²SCAN's own valence band, and would leave the gap if it moved with that edge to HSE06's. By this method, the last hole at a charge of +2 is bound hardly more deeply, if at all, than one that traps itself in the perfect crystal, which gains 0.85 eV with its self-interaction avoided. So it may belong or pass to the host, and that charge may not be stable. Only the nearest neighbours are listed, so longer bonds may be left out. HSE06 often makes so wide a gap too narrow, by a few tenths of an eV or, in the widest, by over 2 eV, so levels may lie further from one edge or both than is given, and one just inside the true gap may be missed. The edges' error also passes into the formation energies of charged states, and of those with a shallow or localised carrier."]}, "run_times": {"this_property": ["Our DFT code, r²SCAN single point (30 atoms, 18 k-points): 13 s on 4 vCPUs (AMD EPYC).", "Our DFT code, HSE06 single point with band energies (30 atoms, 15 k-points, bands at 1 k-point): 3.1 min on 16 vCPUs (AMD EPYC).", "Our DFT code, r²SCAN single point with band energies (30 atoms, 42 k-points, bands at 4 k-points): 9 s on 16 vCPUs (AMD EPYC).", "Our DFT code, r²SCAN DFPT Γ-point phonons, permittivity and Born charges with their ground state (30 atoms, 18 k-points, further k-points of its own for the field's response): 1.8 min on 16 vCPUs (AMD EPYC).", "pydefect, finite-size charge corrections, 46 runs: 2 to 5 s each on 4 vCPUs, summing to 1.9 min.", "Our DFT code, r²SCAN single point, 8 runs (90 atoms, 1 k-point): from 27 s to 11 min (spin-polarised, charged cell) on 4 vCPUs (Intel Xeon), summing to 35 min.", "Its runs, timed or not, include those on the perfect crystal, and any on an element, but not those behind its hull of competing phases."]}}